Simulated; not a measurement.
{"formula": "In(SeO3)F", "space_group": "P2_1/m", "property": "refractive index and optical absorption", "method": {"name": "r²SCAN by independent particles, moved to HSE06's gap, without excitons, local fields, phonons or spin–orbit coupling", "program": "dft", "known_error": "In our tests on 54 crystals with direct gaps over 1.2 eV, it missed the refractive index measured below the gap by 3% on average, while Abbe numbers were about a quarter too high, and absorption near the edge was often only half the measured."}, "notes": ["Local fields, which are strong in a molecule or a molecular ion, would lower the index most along its bonds, and can halve the birefringence.", "Coordinates of k are in the reciprocal axes of the conventional cell.", "The remaining notes are on the crystal's structure and ground state.", "The gap in r²SCAN is typically 20 to 30% too narrow, by our tests."], "values": {"refractive_index_at_long_wavelengths": 1.76, "electronic_permittivity": 3.11, "refractive_index_at_589_nm": 1.79, "refractive_index_at_589_nm_by_polarisation": {"nearly perpendicular to the bc plane": 1.67, "along b": 1.81, "at 6° from c": 1.88}, "birefringence_at_long_wavelengths": 0.193, "birefringence_at_589_nm": 0.209, "abbe_number": 38, "onset_of_direct_absorption_at_1_per_μm_eV": 5.26, "onset_above_band_gap_eV": 0.8, "onset_of_direct_absorption_at_10_per_μm_eV": 5.77, "direct_absorption_at_589_nm_per_μm": 0, "efficiency_of_an_ideal_solar_cell_0.5_μm_thick_by_direct_absorption_percent": 0.0}, "structure": {"cell": {"a": 4.235, "b": 6.757, "c": 6.336, "beta": 95.54}, "sites": [["In", "2e", 0.0451, 0.25, 0.1266], ["Se", "2e", 0.8296, 0.25, 0.637], ["O", "2e", 0.1155, 0.25, 0.4714], ["O", "4f", 0.0421, 0.5722, 0.1787], ["F", "2e", 0.5433, 0.25, 0.1364]], "relaxed_in": "r²SCAN", "starting_structure": "a calculated one, made by putting other elements into a structure from the Materials Project or the Crystallography Open Database and relaxing it with the learned potential PET-OMat"}, "ground_state": {"method": "r²SCAN", "program": "dft", "energy_above_hull_meV_per_atom": 10, "magnetic_order": "none"}, "notes_on_the_results": {"notes": ["Every transition is moved up by 1.04 eV, which makes the least direct gap 5.18 eV, as in HSE06. The band gap in HSE06 is 4.46 eV, and without phonons nothing is absorbed between the two.", "The transition across r²SCAN's least direct gap, at the zone-boundary point k = (0.5, 0, −0.5), is weak: its Kane energy 2|p|²/m is 0.43 eV, as a mean over polarisations. The first transition at that point whose mean Kane energy is 1 eV or more lies 2.33 eV higher.", "Some polarisation reaches 1 per μm at 5.19 eV, and at 5.75 eV all of them do, a spread of 0.56 eV. The first polarisation lies along b and the last at 17° from a, 90° apart.", "Up to 12 eV, the mean ε₂, smoothed, has peaks of 2.9 at 6.7 eV, 2.9 at 8.2 eV, 2.9 at 10.2 eV and 2.5 at 11.1 eV.", "The onsets share the error of HSE06's gap. In our tests on crystals other than halides to which it gave 4 to 6 eV, HSE06 missed 14 measured band gaps by 0.4 eV on average, nearly always too narrow, and 28 edges of absorption by as much, either way.", "The remaining notes are on the crystal's structure and ground state.", "The crystal lies 10 meV per atom above another structure of this formula, one from OQMD in space group P-1."]}, "run_times": {"this_property": ["HSE06 single point with band energies (12 atoms, 36 k-points, bands at 5 k-points): 17 s on 16 vCPUs (AMD EPYC).", "r²SCAN single point with independent-particle optics, 2 runs (12 atoms, 90 k-points): 14 s (1 k-point for the optics, 22 empty bands) and 2.3 min (39 empty bands) on 4 vCPUs (AMD EPYC).", "Together these used 15 vCPU-minutes."]}}